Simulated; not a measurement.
{"formula": "AgBS2", "space_group": "P2_1", "property": "large polarons", "method": {"name": "r²SCAN, by Fröhlich's model and Feynman's solution of it, from the band masses, the Born charges and the vibrations at Γ", "program": "dft", "known_error": "In our tests on six simple semiconductors and halides, the electrons' coupling lay within 20% of the value that follows from measurements in five (listed by Devreese, arXiv:cond-mat/0004497) and was half of it in CuCl (whose measured phonon we took from memory), and holes, edges of d or f bands and compounds of Pb, Bi or Po weren't tested."}, "notes": ["Masses are in electron masses, at the polar phonons' energy from each band edge, and α is the Fröhlich coupling. The model leaves out short-range forces, which can trap a carrier whatever its α.", "Here k is in the reciprocal vectors of the cell that is given.", "The remaining notes are on the crystal's structure and ground state.", "r²SCAN puts Cu's and Ag's filled d levels too high, so such a compound's gap is typically 0.6 to 1.1 eV too narrow, and can close."], "values": {"electron_frohlich_coupling": 1.74, "electron_polaron_binding_meV": 46, "electron_polaron_mass_m_e": 2.5, "hole_frohlich_coupling": 1.76, "hole_polaron_binding_meV": 47, "hole_polaron_mass_m_e": 2.6, "mean_longitudinal_polar_phonon_meV": 25}, "structure": {"cell": {"a": 4.269, "b": 4.854, "c": 7.511, "beta": 100.23}, "sites": [["Ag", "2a", 0.1778, 0, 0.1153], ["B", "2a", 0.102, 0.1016, 0.6133], ["S", "2a", 0.1599, 0.2962, 0.407], ["S", "2a", 0.2931, 0.2141, 0.8305]], "relaxed_in": "r²SCAN", "starting_structure": "a calculated one from the Alexandria database"}, "ground_state": {"method": "r²SCAN", "program": "dft", "energy_above_hull_meV_per_atom": 72, "magnetic_order": "none"}, "notes_on_the_results": {"notes": ["ε∞ is 6.06 and ε₀ is 8.28, and 1/ε∞ − 1/ε₀, as a mean over directions, is 0.0444. The longitudinal polar modes that screen most lie between 8 and 111 meV. One mean stands for them only roughly.", "Electrons, at a point near k = (0.04, 0.26, −0.45): the conductivity mass is 1.8, and α uses ⟨√m⟩² = 2.2. Summed over the polar modes, α is 1.74, and with a mean phonon of 26 meV the length √(ħ/2mω) is 8.3 Å. The polaron is bound by 45.8 meV, and its mass is 2.5. With the band's anisotropy, the coupling adds to the polaron's mass, to first order, as α = 1.93 would in a round band. By direction and band, the masses run from about 1.1 to 4.6 or more, so one mass stands for them only roughly.", "Holes, at a point near k = (0, 0.45, 0.5): the conductivity mass is 1.8, and α uses ⟨√m⟩² = 2.3. Summed over the polar modes, α is 1.76, and with a mean phonon of 26 meV the length √(ħ/2mω) is 8.0 Å. The polaron is bound by 46.7 meV, and its mass is 2.6. Another valley at a point near k = (0.44, 0, −0.63), 0.14 eV further from the gap, is left out.", "Each band within 0.12 eV of an edge is calculated out to 0.4 Å⁻¹ from it, and interpolated smoothly between the calculated directions. The conductivity mass is from the carriers' mean squared speed in those bands, by Boltzmann's weights. Their kT is set to two fifths of the phonons' energy, so that a parabolic band's current would be carried at that energy.", "For the coupling and the range of masses, a band is taken as a parabola in each direction, which understates α and the polaron's mass where it flattens further out. Where it doesn't reach the phonons' energy, the parabola is fitted where it comes nearest to that, and is rough. In the coupling, a split-off band counts by its Boltzmann factor at 300 K, or is left out if it's over 0.04 eV away and flat in some direction. A polaron's mass is the conductivity mass times the factor that Feynman's whole solution gives for the ellipsoid that best fits its band.", "The remaining notes are on the crystal's structure and ground state.", "The crystal lies 72 meV per atom above another structure of this formula, one built by analogy with a form of NaBS₂, in space group R3c."]}, "run_times": {"this_property": ["r²SCAN DFPT Γ-point phonons, permittivity and Born charges with their ground state (8 atoms, 108 k-points, further k-points of its own for the field's response): 49 s on 16 vCPUs (Intel Xeon).", "r²SCAN single point with band energies, 2 runs (8 atoms, 75 k-points): 7 s (bands at 197 k-points) and 10 s (bands at 392 k-points) on 16 vCPUs (AMD EPYC).", "r²SCAN single point with band energies, 4 runs (8 atoms, 75 k-points): from 4 s (bands at 10 k-points) to 7 s (bands at 1 k-point) on 4 vCPUs, summing to 21 s.", "Together these used 19 vCPU-minutes."]}}